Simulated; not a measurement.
{"formula": "Mg5IrAu2", "space_group": "Pbam", "property": "orbital make-up of the electronic states", "method": {"name": "r²SCAN, with Löwdin's projections of the states", "program": "our DFT code", "known_error": "In our tests on 61 crystals, our DFT code and VASP agreed within 0.05 eV on a centre and 1 point on a share nine times in ten, but another choice of orbitals often changes a share by 10 to 60% of itself, and typically moves a centre by 0.1 eV, or by 0.3 for an early metal's d and 0.7 for a metal's p."}, "notes": ["Our DFT code projects the states on free atoms' orbitals, made orthogonal by Löwdin's method, and our own script averages over energy, so counts and shares are approximate.", "A shell's centre is the mean energy of the middle 80% of its filled states, over all its element's atoms, and its marks are the means around their 10% and 90% points. Its count includes its share of the bonds, so a formally empty shell has one too.", "Energies are from the Fermi level, and states are counted down to −12 eV. A shell may have gaps between its marks, so its centre is a mean and needn't be a level. Weight in a distant band can pull a mark far out, and the centre too.", "Densities of states are of both spins, and are converged to about 5%, except beside narrow peaks and in dips. Those at the Fermi level are averaged over about 0.1 eV, so beside a steep edge they take in its tail.", "These states are calculated without spin–orbit coupling, which would split Au 5d and Ir 5d."], "caution": "Some of these results are doubtful; see the notes after them.", "structure": {"cell": {"a": 5.638, "b": 11.122, "c": 4.435}, "sites": [["Mg", "2a", 0, 0, 0], ["Mg", "4g", 0.1021, 0.2659, 0], ["Mg", "4h", 0.1707, 0.6053, 0.5], ["Ir", "2c", 0, 0.5, 0], ["Au", "4h", 0.167, 0.8635, 0.5]], "relaxed_in": "r²SCAN", "starting_structure": "a calculated one from the Alexandria database"}, "values": {"filled_shells": {"Ir 5d": {"electrons_per_atom": 8.8, "centre_eV": -2.29, "lower_mark_eV": -3.8, "upper_mark_eV": -1.4}, "Au 5d": {"electrons_per_atom": 9.8, "centre_eV": -5.28, "lower_mark_eV": -5.9, "upper_mark_eV": -4.2}}, "states_at_the_fermi_level_per_eV_per_atom": 0.22, "mean_states_per_eV_per_atom_in_ranges_from_the_fermi_level": {"−1.5 to 0 eV": 0.31, "−0.3 to 0 eV": 0.2, "0 to 0.3 eV": 0.31, "0 to 1.5 eV": 0.31}, "shares_at_the_fermi_level_percent": {"Ir 5d": 18, "Au 5d": 3, "the rest": 79}, "states_at_the_fermi_level_per_eV_per_atom_of_its_element": {"Ir 5d": 0.32, "Au 5d": 0.026}}, "ground_state": {"method": "r²SCAN", "program": "our DFT code", "energy_above_hull_meV_per_atom": 27, "magnetic_order": "none"}, "notes_on_the_results": {"notes": ["Within 1.5 eV of the Fermi level the density of states, per eV and atom and averaged over about 0.1 eV, is highest (0.51) at the lower end of that range. Within 1.5 eV of the Fermi level it is lowest (0.20) at −0.10 eV.", "The rest of the states lies in shells that aren't named, such as most elements' outer s, or in no orbital, as between the atoms. At the Fermi level it is so large that the named shells are a poor description. Most metals' empty p shells aren't projected on, so their neighbours' counts and shares take in part of that weight."]}, "run_times": {"this_property": ["Our DFT code, r²SCAN single point with density of states (16 atoms, 224 k-points, 1,080-point k-mesh for the density of states): 38 s on 16 vCPUs (AMD EPYC)."]}}